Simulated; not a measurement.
{"formula": "InSe3", "space_group": "P1", "property": "electronic permittivity and Born charges", "method": {"name": "HSE06 perturbation theory, with the ions held, on the structure from r²SCAN+rVV10", "program": "dft", "known_error": "In our tests of HSE06 on 19 crystals without moments, the electronic permittivity was typically 2% from the measured one, and at worst 35% too low."}, "notes": ["The indices and the reflectance, at normal incidence, hold well below the gap and above the vibrations, and the polarisability is by Clausius and Mossotti's relation. A single permittivity is a mean over directions, and the single index and the reflectance follow from the mean electronic permittivity. The principal indices are listed lowest first, and the birefringence is their spread.", "Tensors have x along a and y in the plane of a and b, and a Born tensor is that of the atom at its site's listed position, with a row for each direction of the field. An element's sites are numbered in the structure's order.", "The structure's stability wasn't tested in HSE06."], "caution": "Some of these results are doubtful; see the notes after them.", "structure": {"cell": {"a": 4.08, "b": 6.962, "c": 8.953, "alpha": 69.69, "beta": 78.94, "gamma": 77.81}, "sites": [["In", "1a", 0, 0, 0], ["In", "1a", 0.4384, 0.7102, 0.3878], ["Se", "1a", 0.03, 0.6368, 0.2178], ["Se", "1a", 0.0359, 0.0206, 0.7051], ["Se", "1a", 0.2864, 0.4695, 0.6763], ["Se", "1a", 0.3289, 0.1021, 0.3473], ["Se", "1a", 0.3964, 0.2156, 0.0603], ["Se", "1a", 0.8138, 0.7211, 0.724]], "relaxed_in": "r²SCAN+rVV10", "starting_structure": "a calculated one from the Alexandria database"}, "values": {"electronic_permittivity": 7.36, "refractive_index": 2.71, "principal_refractive_indices": [2.543, 2.66, 2.923], "birefringence": 0.379, "reflectance_below_the_gap": 0.213, "electronic_polarisability_Å3_per_formula_unit": 18.8, "electronic_permittivity_tensor": [[6.62, 0.26, -0.05], [0.26, 7.04, 0.42], [-0.05, 0.42, 8.42]], "born_charges_e": [{"site": "In1", "mean": 2.7, "tensor": [[2.76, -0.01, -0.05], [0.08, 1.9, 0.44], [0.06, 0.19, 3.44]]}, {"site": "In2", "mean": 2.69, "tensor": [[3.26, 0.05, 0.08], [0.07, 1.72, 0.21], [-0.14, -0.47, 3.1]]}, {"site": "Se1", "mean": -1.74, "tensor": [[-2.38, -0.02, 0.07], [0.08, -0.84, -0.09], [-0.04, 0.34, -2.01]]}, {"site": "Se2", "mean": -1.27, "tensor": [[-1.29, 0.38, -0.04], [0.22, -0.73, -0.61], [-0.06, -0.58, -1.79]]}, {"site": "Se3", "mean": -1.57, "tensor": [[-1.41, -0.35, 0.05], [-0.27, -1.56, 0.25], [0.28, 0.38, -1.74]]}, {"site": "Se4", "mean": -0.38, "tensor": [[-0.56, -0.02, -0.29], [-0.16, -1.02, 0.35], [-0.51, 0.53, 0.42]]}, {"site": "Se5", "mean": -1.1, "tensor": [[-1.82, -0.03, 0.17], [0.02, -0.61, -0.68], [0.41, -0.69, -0.86]]}, {"site": "Se6", "mean": 0.67, "tensor": [[1.44, 0, 0.02], [-0.03, 1.14, 0.13], [-0.01, 0.29, -0.57]]}]}, "ground_state": {"method": "r²SCAN+rVV10", "program": "dft", "energy_above_hull_meV_per_atom": 63, "magnetic_order": "none"}, "notes_on_the_results": {"notes": ["Light that passes straight through the layers has indices of 2.570 and 2.922, which differ by 0.351.", "Where the gap without exact exchange is narrow or closed, as it is here, HSE06's electronic permittivity can be far off.", "The remaining notes are on the crystal's structure and ground state.", "At its size, the gap in r²SCAN+rVV10 is typically 20 to 40% too narrow, by our tests, and can be under half the real one."]}, "run_times": {"this_property": ["HSE06 single point (8 atoms, 36 k-points): 28 s on 16 vCPUs (AMD EPYC).", "HSE06 DFPT permittivity and Born charges with their ground state (8 atoms, 36 k-points, further k-points of its own for the field's response): 17 min on 16 vCPUs (AMD EPYC).", "Together these used 4.7 vCPU-hours."]}}